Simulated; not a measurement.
{"formula": "Ba3In4Sn7", "space_group": "C2/m", "property": "electric field gradients and quadrupole couplings", "method": {"name": "r²SCAN", "program": "dft", "known_error": "In our tests on 74 crystals, 83 quadrupole couplings of various elements lay typically 10% from the measured ones, and within 25% four times in five, though small ones can be far off."}, "notes": ["The gradients are for atoms at rest. Vzz is the tensor's principal value of largest size. A coupling is the size of eQVzz/h, for the isotope's tabulated quadrupole moment Q (Stone, IAEA, INDC(NDS)-0833, 2021). A site's number counts its element's sites in the structure's order.", "Spin–orbit coupling is left out, which can move the gradients at and beside In and Sn. In our tests it moved some heavy elements' by next to nothing, and Bi's in Bi₂Se₃ by over half.", "The remaining notes are on the crystal's structure and ground state.", "r²SCAN puts grey tin, the reference for Sn, about 0.1 eV per atom too far below white tin, the metal (against the real difference in Mehl et al., arXiv:2010.07168). So a metal's formation energy can be about 0.1 eV too high for each Sn atom, as our fit to measured intermetallics also finds, with a wide scatter. That changes its energy above the hull only where elemental Sn is a competing phase."], "structure": {"cell": {"a": 19.12, "b": 5.074, "c": 10.997, "beta": 124.97}, "sites": [["Ba", "2a", 0, 0, 0], ["Ba", "4i", 0.3196, 0, 0.319], ["In", "4i", 0.1437, 0, 0.4184], ["In", "4i", 0.328, 0, 0.9644], ["Sn", "2c", 0, 0, 0.5], ["Sn", "4i", 0.1405, 0, 0.8696], ["Sn", "4i", 0.3304, 0, 0.7], ["Sn", "4i", 0.5003, 0, 0.2762]], "relaxed_in": "r²SCAN", "starting_structure": "a calculated one from the Alexandria database"}, "values": {"sites": {"Ba1": {"Vzz_1e21_V_per_m2": -2.57, "asymmetry": 0.04, "isotope": "137Ba", "quadrupole_coupling_size_MHz": 14.7, "highest_NQR_line_MHz": 7.33}, "Ba2": {"Vzz_1e21_V_per_m2": -2.0, "asymmetry": 0.44, "isotope": "137Ba", "quadrupole_coupling_size_MHz": 11.4, "highest_NQR_line_MHz": 5.9}, "In1": {"Vzz_1e21_V_per_m2": -4.91, "asymmetry": 0.6, "Vzz_axis": "at 58° to its shortest bond (to Sn)", "isotope": "115In", "quadrupole_coupling_size_MHz": 91.6, "highest_NQR_line_MHz": 14.8}, "In2": {"Vzz_1e21_V_per_m2": 2.5, "asymmetry": 0.0, "Vzz_axis": "at 83° to its shortest bond (to Sn)", "isotope": "115In", "quadrupole_coupling_size_MHz": 46.6, "highest_NQR_line_MHz": 7.76}, "Sn1": {"Vzz_1e21_V_per_m2": 14.7, "asymmetry": 0.2}, "Sn2": {"Vzz_1e21_V_per_m2": -10.9, "asymmetry": 0.37}, "Sn3": {"Vzz_1e21_V_per_m2": 5.62, "asymmetry": 0.79}, "Sn4": {"Vzz_1e21_V_per_m2": -15.9, "asymmetry": 0.29}}}, "ground_state": {"method": "r²SCAN", "program": "dft", "energy_above_hull_meV_per_atom": 73, "magnetic_order": "none"}, "notes_on_the_results": {"notes": ["By Löwdin's projections, In1's p orbital along the axis of Vzz holds 0.70 electrons, and the two across it 0.60 each on average; In2's p orbital along the axis of Vzz holds 0.66 electrons, and the two across it 0.68 each on average. These counts move charge from anions to cations, so they compare only between sites with like neighbours, and to about 0.03 electron. In our tests an imbalance of under 0.2 electron followed the gradient poorly.", "At Ba1, Ba2, Sn1, Sn2, Sn3 and Sn4, a coarser mesh of k-points may change the gradient by up to a quarter, or by 0.04 × 10²¹ V/m² where it is small."]}, "run_times": {"this_property": ["r²SCAN single point with electric field gradients, 2 runs (14 atoms): 18 s (240 k-points) and 36 s (432 k-points) on 16 vCPUs (AMD EPYC).", "r²SCAN single point (14 atoms, 240 k-points): 28 s on 16 vCPUs (AMD EPYC).", "Together these used 22 vCPU-minutes."]}}